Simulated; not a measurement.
{"formula": "CaIrO4", "space_group": "P2_1", "property": "plasma frequency and Fermi velocity", "method": {"name": "r²SCAN", "program": "The DFT code and BoltzTraP2 26.3.1", "known_error": "In our tests on 28 metals, its plasma frequencies missed the measured ones by 13% in the median and were mostly too high, most of all in the magnets Fe and FeSn, at 1.7 and 2.6 times the measured."}, "notes": ["BoltzTraP2 interpolated the bands from 555 irreducible k-points. The sums over the Fermi surface are at 300 K, without spin–orbit coupling. The plasma frequency is Drude's, unscreened. All electrons are taken to have one mean free path λ, which isn't calculated. Correlations that make electrons heavier are left out.", "These are the figures of the magnetic order that is given, and can change much with that order.", "The remaining notes are on the crystal's structure and ground state.", "The ground state's two gaps alone don't show whether spin–orbit coupling has inverted the bands.", "Without a U, r²SCAN can turn an insulating oxide or halide with moments into a metal.", "The magnetic orders were compared without spin–orbit coupling, which is strong on Ir, and can change which is lowest.", "r²SCAN can give a metal moments that are too large, or that the real one lacks, and can choose the wrong order."], "caution": "Some of these results are doubtful; see the notes after them.", "structure": {"cell": {"a": 5.321, "b": 4.9, "c": 5.745, "beta": 101.85}, "sites": [["Ca", "2a", 0.2465, 0, 0.0669], ["Ir", "2a", 0.2476, 0.5595, 0.5004], ["O", "2a", 0.0223, 0.8693, 0.3821], ["O", "2a", 0.1442, 0.4233, 0.1905], ["O", "2a", 0.3532, 0.7062, 0.8019], ["O", "2a", 0.4802, 0.2556, 0.6161]], "relaxed_in": "r²SCAN", "starting_structure": "a calculated one from the Alexandria database"}, "values": {"plasma_frequency_eV": 0.36, "rms_fermi_velocity_1e5_m_per_s": 1.11, "resistivity_times_mean_free_path_1e-16_ohm_m2": 479, "lowest_plasma_frequency_eV": 0.17, "highest_plasma_frequency_eV": 0.48, "resistivity_times_mean_free_path_along_best_axis_1e-16_ohm_m2": 312, "resistivity_times_mean_free_path_along_worst_axis_1e-16_ohm_m2": null}, "ground_state": {"method": "r²SCAN", "program": "dft", "energy_above_hull_meV_per_atom": 53, "magnetic_order": "antiferromagnetic"}, "notes_on_the_results": {"notes": ["The plasma frequency is 0.48 eV along b, 0.38 at 2° from a and 0.17 at 2° from the normal to the ab plane, with a root mean square of 0.36. On their own k-mesh, these sums have 0.050 states per eV and atom at the Fermi level.", "The resistivity times λ is 312 × 10⁻¹⁶ Ω m² along b, 442 at 4° from a and 1200 at 4° from the normal to the ab plane, with a harmonic mean of 479. A product of over 999 isn't given as a value, since it is only rough, and the k-mesh's noise can make it far too low.", "A plasma frequency under 0.2 eV may be mostly the k-mesh's noise.", "In this method it has few carriers, whose number rests on bands that only touch or barely overlap, so these figures are only rough.", "The remaining notes are on the crystal's structure and ground state.", "The crystal's relaxation began in space group P2_1/c with 12 atoms in the primitive cell, and didn't keep that symmetry."]}, "run_times": {"this_property": ["r²SCAN single point with band energies, 6 runs (24 atoms, 300 k-points, spin-polarised): from 92 s (bands at 77 k-points) to 3.8 min (bands at 277 k-points) on 16 vCPUs (Intel Xeon), summing to 17 min.", "BoltzTraP2, band interpolation and Boltzmann transport, 3 runs (24 atoms, 14 bands): from 4 s (77 irreducible k-points) to 6 s (555 irreducible k-points) on 4 vCPUs, summing to 14 s.", "Together these used 4.6 vCPU-hours."]}}